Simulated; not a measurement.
{"step": "Ir(CH2CHCH2)3* → Ir(CH2CHCH2)2(CH2CHCH)* + H*", "covered_by": "O*, 8 in the cell, or 5.0 a nm²", "face": "Ir(111)", "about": "Part of a network of reactions for the thermal atomic layer deposition of Ir on itself. The slab was cut from the crystal at rev-vdW-DF2's lattice (a = 3.859 Å), and is 11.1 Å thick, with its lowest 67% of atoms held. In rev-vdW-DF2's tests of this slab with Cl, CO and an adatom, a finer k-mesh than the energies' moved an energy of adsorption by up to 0.02 eV (1.0%), a wider cell (where the site was the same) by 0.05 eV (2.3%), and more held layers by 0.06 eV (2.9%), where the percentages are of those energies' mean size.", "method": "Plane-wave PAW DFT in our DFT code. rev-vdW-DF2 made the structures and vibrations, from starts that learned potentials proposed, and r²SCAN+rVV10, optB88-vdW and RPBE are single points on those structures. optB88-vdW is close kin to rev-vdW-DF2, so their agreement shows little. RPBE has no dispersion, so it binds large fragments too weakly, to the slab and to each other. A star marks what is adsorbed. Energies are electronic, with no zero-point energy unless they say so. PET-MAD ran with D3 dispersion. The slab is Ir150, with its lowest 100 atoms held, in a cell of 1.61 nm² by 32.5 Å, with a dipole correction. Its k-mesh is 2×2 shifted for structures and 3×3 shifted for energies, which are extrapolated from a Gaussian smearing of 0.2 eV. Each energy had a search for lower electronic states. rev-vdW-DF2's also tested for a magnet, and the other methods have spin only where it found one. In a bond or a structure the slab's atoms are marked (s) and the layer's (l), and z is from the slab's highest atom under the layer alone. Atoms count as bonded within 1.22 times the sum of their covalent radii plus 0.1 Å, and hollows of different stacking aren't told apart. Wavenumbers are with the slab held still, so by the reduced mass the stretch of a bond to one of its atoms is too low, by up to about half where that atom is much the lighter. The layer is held still too, so the stretch of a heavy atom's bond to one of its light atoms can be several times too low. The layer's copies are spectators, and whatever the equation names is added to them. Every structure has that same count, which stay whole on the slab but are arranged anew, and its energy is taken against the layer alone, as its own search arranged it, which needn't be the lowest way. What is added can squeeze the spectators into the rest of a small cell, which can cost more than on a wide face at this coverage. Only a metal atom that is added, bare or in a complex, may bond to spectators, and not if one of its ligands is their like. Any other bond to one counts as another species, and so as another step. Whether such a layer would form, or last at a process's temperature, isn't tested here. Each reactant and product is at its lowest found, in a cell of its own with the whole layer. But Ir(CH2CHCH2)3* was sought by landing the free molecule, so a lower form may lie behind a barrier. A path may pass through such a form, and the values still count from the given one.", "the_layer_alone_in_rev-vdW-DF2": {"copies_by_their_bonds": {"O to 3 Ir": 8}}, "search": "The learned potential PET-MAD began 18 scans and 40 guesses with the bonds half made, tried tops in 112 further arrangements of the spectators, and refined the lowest. A further search put DFT's top on the clean face among the spectators. DFT tried only the lowest few paths, and a lower one may exist. Moves between sites, of the spectators too, are taken to be faster than the step.", "known_errors": ["Against 15 barriers of small molecules on Ru, Rh, Ir and NiAl, derived from measurements (three are those of functionals that match molecular beams, one of them RPBE), the mean absolute error was 0.41 eV (46% of the mean size) in rev-vdW-DF2, 0.50 (55%) in r²SCAN+rVV10, 0.35 (39%) in optB88-vdW and 0.16 (18%) in RPBE. On average rev-vdW-DF2 put the 7 from the gas 0.56 eV (77%) too low, the 5 splittings on the surface 0.29 eV (31%) too low and the 3 recombinations 0.28 eV (22%) too high. In rev-vdW-DF2, 29 differences between them of over 0.2 eV (0.87 on average) were 58% off, and 86% had the right sign. So rev-vdW-DF2 missed our pass mark (0.2 eV and 25%, with differences under 50% off and 85% right in sign). RPBE met it. Trends between faces are barely tested. No measured case had a halogen, a precursor or a large ligand, or was on Mo or a silicide.", "In all 26 whole reactions that were checked against tabulated enthalpies (of metal halides, carbonyls and RuO₄), all four methods put the way from the gaseous precursor to the film too far uphill, by a mean 1.6 to 1.9 eV a molecule (47% to 57% of the mean size). Their spread doesn't show this error, and how it's shared among the steps is unknown.", "That check is of clean faces. Among spectators only two values were checked, water's binding among O on Ru and CO's barrier to burning among O on Rh (with 0.44 of a layer, against the measured 0.5), and the mean absolute error was 0.18 eV (20% of the mean size) in rev-vdW-DF2, 0.33 (37%) in r²SCAN+rVV10, 0.18 (21%) in optB88-vdW and 0.27 (30%) in RPBE. These are too few for a pass.", "A lower arrangement may exist. A fragment that is no step's reactant has seldom had such a start.", "Of 161 random states and tops on covered faces, a search twice as long from another seed found one lower by over 0.1 eV for 29 (18%), by 1.12 eV at most, and only a higher one for 25. It found one for 1 of the 2 that had none.", "In 14 random cases with no spin in the narrower cells, VASP's r²SCAN+rVV10 gave the saddles' heights over their two ends within 0.008 eV of this program's on average (1.0% of their mean size), and 0.04 eV at worst."], "outcome": "On the lowest proposed path DFT found no saddle, and its start relaxed straight to the products. The top is no stationary point: DFT relaxed it with its reacting coordinates held where PET-MAD's path was highest, and with springs on any other bond within the adsorbate that was about to part.", "top_above_the_reactants_eV": {"covered": {"rev-vdW-DF2": 0.32, "r²SCAN+rVV10": 0.17, "optB88-vdW": 0.4, "RPBE": 1.12, "range": "0.95 eV, 189% of their mean size (0.23 eV without RPBE)"}, "clean": {"rev-vdW-DF2": 0.33, "r²SCAN+rVV10": 0.24, "optB88-vdW": 0.4, "RPBE": 0.85}}, "top_above_the_free_molecule_eV": {"covered": {"rev-vdW-DF2": -1.07, "r²SCAN+rVV10": -1.61, "optB88-vdW": -1.06, "RPBE": 1.39, "range": "3.00 eV, 234% of their mean size (0.55 eV without RPBE)", "signs": "differ, but only by RPBE's"}, "clean": {"rev-vdW-DF2": -1.14, "r²SCAN+rVV10": -1.56, "optB88-vdW": -1.13, "RPBE": 0.9}}, "rates": {"about": "By transition-state theory, at kT/h over the highest in free energy of the top and the two sides, with no tunnelling, diffusion or count of equivalent paths. Where two fragments meet, a constant is per site, and is to be multiplied by both coverages. The adsorbate's atoms vibrate harmonically on a rigid slab, with imaginary modes and those under 50 cm⁻¹ raised to that, which understates the entropy of what is loosely bound. They leave out the layer's own vibrations and the entropy of its arrangements. The products apart have no energy here, so no rise to them is counted.", "°C": [200, 300, 400], "forward": {"rev-vdW-DF2_zero_point_change_to_the_top_eV": -0.12, "rev-vdW-DF2_prefactor_over_the_top_at_300_°C_per_s": "1.7e+12", "log10_rate_constant_per_s": {"rev-vdW-DF2": [10.0, 10.5, 10.8], "r²SCAN+rVV10": [11.6, 11.7, 11.9], "optB88-vdW": [9.2, 9.8, 10.2], "RPBE": [1.5, 3.4, 4.8], "range": [10.1, 8.3, 7.1], "range_without_RPBE": [2.4, 1.9, 1.7]}}, "from_the_gas": {"about": "Of an ideal gas that is trapped at every collision, and then either leaves or takes this step, on 15 sites a nm². It assumes a free way to where the path begins, which may be a ready hole in the layer, so the real chance may be orders of magnitude lower.", "collisions_per_site_and_s_at_10_Pa": [4500.0, 4100.0, 3800.0], "log10_chance_per_collision_if_the_way_in_is_free": {"rev-vdW-DF2": [0.0, 0.0, 0.0], "r²SCAN+rVV10": [0.0, 0.0, 0.0], "optB88-vdW": [0.0, 0.0, 0.0], "RPBE": [-19.6, -17.1, -15.3], "range": [19.6, 17.1, 15.3], "range_without_RPBE": [0.0, 0.0, 0.0]}}}, "in_rev-vdW-DF2": {"apart": {"Ir(CH2CHCH2)3*": "C to 1 Ir (×2); H to 1 Ir", "H*": "H to 1 Ir"}, "along_the_path": {"top": {"eV_against_the_top_on_the_structures_mesh": 0.0, "parting_C2–H4_Å": 1.44, "bonded": "Ir to 1 Ir; C to 1 Ir (×2)"}, "after": {"eV_against_the_top_on_the_structures_mesh": -0.69, "parting_C2–H4_Å": 2.96, "bonded": "C to 1 Ir (×2); H to 1 Ir"}}, "at_the_top": {"bonds_to_the_slab_Å": {"Ir1–Ir(s)": [2.98], "C2–Ir(s)": [2.08], "C7–Ir(s)": [2.12]}, "own_bonds_Å": {"Ir1–C2": 2.31, "Ir1–H4": 1.83, "Ir1–C5": 2.27, "C2–C5": 1.42, "C5–C7": 1.5, "Ir1–C10": 2.35, "Ir1–C13": 2.22, "C10–C13": 1.41, "Ir1–C15": 2.21, "C13–C15": 1.42, "Ir1–C18": 2.23, "Ir1–C21": 2.22, "C18–C21": 1.42, "Ir1–C23": 2.25, "C21–C23": 1.41}, "bader_charge_e": 0.4, "bader_charges_e": {"Ir1": 0.48, "C2": -0.23, "C5": -0.04, "C7": -0.1, "C10": -0.09, "C13": -0.05, "C15": -0.09, "C18": -0.09, "C21": -0.06, "C23": -0.11}, "work_function_eV": {"the_layer_alone": 6.11, "with_it": 4.5}, "wavenumbers_cm-1": "457i 34 52 74 82 111 129 158 181 211 241 260 276 314 323 341 362 373 402 426 440 499 517 521 571 638 684 763 787 793 823 863 895 899 908 929 938 948 967 978 986 996 1007 1025 1039 1087 1093 1172 1187 1196 1212 1219 1248 1355 1382 1394 1398 1455 1463 1484 1492 2880 2907 2965 2990 3029 3031 3036 3052 3069 3070 3113 3118 3127 3162", "to_the_nearest_spectators_Å": ["H25–O(l) 2.07", "H11–O(l) 2.29", "C2–O(l) 3.32"], "structure_Å": "Ir1 0.00 0.00 2.75; C2 -0.30 -2.16 1.98; H3 -1.15 -2.59 2.51; H4 -0.80 -0.94 1.40; C5 0.93 -2.07 2.69; H6 0.88 -2.39 3.74; C7 2.26 -2.36 2.06; H8 3.09 -1.79 2.51; H9 2.46 -3.42 2.31; C10 -2.24 0.55 3.20; H11 -3.02 0.36 2.46; H12 -2.17 1.58 3.55; C13 -1.78 -0.54 3.96; H14 -2.20 -1.53 3.74; C15 -0.64 -0.45 4.82; H16 -0.48 0.44 5.43; H17 -0.27 -1.37 5.26; C18 2.04 0.47 3.53; H19 2.90 0.07 2.99; H20 1.99 0.24 4.60; C21 1.46 1.65 3.02; H22 1.86 2.08 2.09; C23 0.22 2.11 3.51; H24 0.00 2.05 4.58; H25 -0.28 2.91 2.96; Ir(s) 0.99 0.20 -0.06; Ir(s) -0.40 -2.25 -0.09; Ir(s) 2.37 -2.24 -0.05; O(l) -0.35 4.04 1.23; O(l) -4.44 1.69 1.24; O(l) -0.30 -5.40 1.25"}}, "notes": ["In RPBE the reactant lies above the free molecule at this structure, so barriers and rates from that state mean little there."], "doubts": ["The barrier to getting through the layer from the gas has no estimate here, and may be what limits this step."], "run_times": ["a search for a fragment's layers with the learned potential PET-MAD (179 atoms): 2,130 s on 16 vCPUs (AMD EPYC).", "anneals by molecular dynamics, and relaxations with a learned potential, and not DFT (158 atoms): 141 s on one shared H100.", "relaxations with a learned potential, and not DFT (158 atoms): 1 s on one shared H100.", "rev-vdW-DF2 relaxation of a slab in our DFT code, 4 runs (158 atoms): 162 to 243 s each on 16 vCPUs (AMD EPYC).", "a run of our DFT code that needed more memory, 3 runs (158 to 183 atoms): 204 to 635 s each on 16 vCPUs (AMD EPYC, Intel Xeon).", "rev-vdW-DF2 single point on a slab in our DFT code, with a search for lower electronic states, 3 runs (158 to 183 atoms): 683 to 1,014 s each on 32 vCPUs (AMD EPYC).", "a search for a fragment's poses with the learned potential PET-MAD (175 atoms): 2,022 s on 16 vCPUs (AMD EPYC).", "a search for a step's saddles with the learned potential PET-MAD, 3 runs (175 to 183 atoms): 685 to 5,421 s each on 16 vCPUs (AMD EPYC, Intel Xeon).", "a search for a fragment's poses among spectators with the learned potential PET-MAD (183 atoms): 793 s on 16 vCPUs (Intel Xeon).", "rev-vdW-DF2 search for a saddle and its ends in our DFT code, with the learned potential PET-MAD choosing the steps, 3 runs (183 atoms): 3,450 to 21,554 s each on 16 vCPUs (Intel Xeon).", "r²SCAN+rVV10 single point on a slab in our DFT code, with a search for lower electronic states, 2 runs (158 to 183 atoms): 733 to 1,002 s each on 16 vCPUs (AMD EPYC).", "optB88-vdW single point on a slab in our DFT code, with a search for lower electronic states, 2 runs (158 to 183 atoms): 217 to 652 s each on 16 vCPUs (AMD EPYC, Intel Xeon).", "RPBE single point on a slab in our DFT code, with a search for lower electronic states, 2 runs (158 to 183 atoms): 166 to 436 s each on 16 vCPUs (AMD EPYC, Intel Xeon).", "rev-vdW-DF2 single point on a slab in our DFT code, with a search for lower electronic states (158 atoms): 92 s on 16 vCPUs (AMD EPYC).", "rev-vdW-DF2 force constants of an adsorbate by finite differences in our DFT code, 5 runs (183 atoms): 2,023 to 3,758 s each on 16 vCPUs (AMD EPYC, Intel Xeon)."]}